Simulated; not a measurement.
{"formula": "Na2MnScS4", "space_group": "P2/m", "property": "Bader charges", "method": {"name": "r²SCAN, with Bader's analysis of the density", "program": "our DFT code", "known_error": "In our tests on over 100 crystals, our DFT code's and VASP's mean charges of an element differed by 0.01 e in the median, and by about 0.3 e at most, in perchlorates, where our DFT code's match a calculation with all the electrons."}, "notes": ["A Bader charge is not an oxidation state: in a salt it's usually smaller, and in an alloy it also counts how the atoms share the space.", "Our own script averages the atoms' charges, and gives any maximum of the density on a bond between two like atoms of a non-metal or metalloid to those atoms.", "Electrons between the atoms, as in an electride, count as an atom's unless the density has a maximum there.", "The remaining notes are on the crystal's structure and ground state.", "Without a U, r²SCAN can turn an insulating sulfide or selenide with moments into a metal, as r²SCAN did GaV₄S₈ in our tests, though most such metals had no gap in HSE06 either.", "r²SCAN can give a metal moments that are too large, or that the real one lacks, and can choose the wrong order."], "values": {"mean_charges_e": {"Na": 0.86, "Mn": 1.37, "Sc": 1.88, "S": -1.24}, "mean_basin_volumes_Å3": {"Na": 9.0, "Mn": 10.5, "Sc": 9.9, "S": 29.0}}, "structure": {"cell": {"a": 6.318, "b": 3.725, "c": 6.878, "beta": 107.48}, "sites": [["Na", "1a", 0, 0, 0], ["Na", "1e", 0.5, 0.5, 0], ["Mn", "1f", 0, 0.5, 0.5], ["Sc", "1g", 0.5, 0, 0.5], ["S", "2m", 0.2331, 0, 0.7135], ["S", "2n", 0.2485, 0.5, 0.2896]], "relaxed_in": "r²SCAN", "starting_structure": "a calculated one from the Alexandria database"}, "ground_state": {"method": "r²SCAN", "program": "our DFT code", "energy_above_hull_meV_per_atom": 33, "magnetic_order": "ferromagnetic"}, "run_times": {"this_property": ["Our DFT code, r²SCAN single point with Bader charges (8 atoms, 560 k-points, spin-polarised): 29 s on 16 vCPUs (Intel Xeon)."]}}